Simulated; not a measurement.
{"formula": "Li2B10H10", "space_group": "P6_422", "property": "band gap", "method": {"name": "HSE06, without phonons or spin–orbit coupling, but for the values that name the coupling", "program": "dft"}, "notes": ["HSE06's band edges were sought on its k-mesh, at points where the ground state's bands lie at or near their edges, and where its own levels pointed to a narrower gap. So a place that symmetry doesn't fix is usually taken from those bands, and is only rough.", "Coordinates of k are in the reciprocal axes of the conventional cell."], "structure": {"cell": {"a": 7.033, "c": 14.694}, "sites": [["Li", "6f", 0.5, 0, 0.2446], ["B", "6i", 0.3486, 0.6972, 0], ["B", "12k", 0.1215, 0.4902, 0.2517], ["B", "12k", 0.1245, 0.3925, 0.3668], ["H", "6i", 0.2504, 0.5008, 0], ["H", "12k", 0.0886, 0.2711, 0.6033], ["H", "12k", 0.1931, 0.4626, 0.1823]], "relaxed_in": "r²SCAN", "starting_structure": "a measured one, of the deuterated compound, from the Crystallography Open Database"}, "values": {"band_gap_eV": 6.01, "gap_type": "indirect", "valence_top_at": "A", "conduction_bottom_at": "H", "least_direct_gap_eV": 6.04, "least_direct_gap_at": "near k = (0.33, 0.33, 0.39)", "band_gap_with_spin_orbit_eV": 6.01}, "ground_state": {"method": "r²SCAN", "program": "dft", "energy_above_hull_meV_per_atom": 63, "band_gap_eV": 5.32, "magnetic_order": "none"}, "notes_on_the_results": {"notes": ["Spin–orbit coupling doesn't change the gap in r²SCAN on this structure, and so is taken not to change HSE06's."], "on_the_method": {"known_error": "In our tests on 19 crystals other than halides to which it gave over 6 eV, HSE06 missed the measured gap, mostly an edge of absorption, by 0.65 eV on average, and was usually too narrow."}}, "run_times": {"this_property": ["HSE06 single point with band energies (66 atoms, 18 k-points, bands at 4 k-points): 80 s on 16 vCPUs (AMD EPYC).", "r²SCAN+SOC single point with band energies (66 atoms, 32 k-points, with a search for the band edges over many further k-points): 95 s on 16 vCPUs (AMD EPYC).", "Together these used 47 vCPU-minutes.", "Of these, the runs added for a study of the band edges with spin–orbit coupling (methods run: r²SCAN+SOC) used 25 vCPU-minutes.", "A calculation may also rest on runs that weren't added for it."]}}